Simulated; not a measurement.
{"formula": "YSc2Rh", "space_group": "Immm", "property": "plasma frequency and Fermi velocity", "method": {"name": "r²SCAN", "program": "The DFT code and BoltzTraP2 26.3.1", "known_error": "In our tests on 28 metals, its plasma frequencies missed the measured ones by 13% in the median and were mostly too high, most of all in the magnets Fe and FeSn, at 1.7 and 2.6 times the measured."}, "notes": ["BoltzTraP2 interpolated the bands from 408 irreducible k-points. The sums over the Fermi surface are at 300 K, without spin–orbit coupling. The plasma frequency is Drude's, unscreened. All electrons are taken to have one mean free path λ, which isn't calculated. Correlations that make electrons heavier are left out."], "structure": {"cell": {"a": 3.432, "b": 5.073, "c": 10.337}, "sites": [["Y", "2a", 0, 0, 0], ["Sc", "4j", 0.5, 0, 0.2995], ["Rh", "2c", 0.5, 0.5, 0]], "relaxed_in": "r²SCAN", "starting_structure": "a calculated one from the Alexandria database"}, "values": {"plasma_frequency_eV": 3.9, "rms_fermi_velocity_1e5_m_per_s": 3.67, "resistivity_times_mean_free_path_1e-16_ohm_m2": 12.8, "lowest_plasma_frequency_eV": 3.34, "highest_plasma_frequency_eV": 4.59, "resistivity_times_mean_free_path_along_best_axis_1e-16_ohm_m2": 10.9, "resistivity_times_mean_free_path_along_worst_axis_1e-16_ohm_m2": 16.8}, "ground_state": {"method": "r²SCAN", "program": "dft", "energy_above_hull_meV_per_atom": 61, "magnetic_order": "none"}, "notes_on_the_results": {"notes": ["The plasma frequency is 4.59 eV along a, 3.67 along b and 3.34 along c, with a root mean square of 3.90. On their own k-mesh, these sums have 0.97 states per eV and atom at the Fermi level.", "The resistivity times λ is 10.9 × 10⁻¹⁶ Ω m² along a, 12.1 along b and 16.8 along c, with a harmonic mean of 12.8.", "The remaining notes are on the crystal's structure and ground state.", "Another structure of this formula, one from Alexandria in space group Pnma, lies 38 meV per atom below the crystal."]}, "run_times": {"this_property": ["r²SCAN single point with band energies, 3 runs (4 atoms, 480 k-points): from 11 s (bands at 408 k-points) to 17 s (bands at 162 k-points) on 4 vCPUs (Intel Xeon), summing to 44 s.", "BoltzTraP2, band interpolation and Boltzmann transport, 2 runs (4 atoms, 4 bands): 4 s (162 irreducible k-points) and 4 s (408 irreducible k-points) on 4 vCPUs (AMD EPYC).", "Together these used 3.5 vCPU-minutes."]}}